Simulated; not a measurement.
{"formula": "NbN", "space_group": "Fm-3m", "property": "relaxed structure and ground state", "method": {"name": "rVV10", "program": "VASP 6.6.1", "in_general": "The crystal is relaxed with density functional theory in VASP, a plane-wave PAW code, using rVV10, a nonlocal van der Waals functional, with spin. DFT starts from a learned potential's guess (PET-MAD or PET-OMat) where that lies near the starting structure, and from the starting structure too where the guess goes far. A few collinear magnetic orders are tried wherever a moment survives, and the relaxation keeps the starting symmetry unless such an order lowers it. All this is at 0 K, for perfectly ordered crystals, without zero-point energy, spin–orbit coupling or a Hubbard U. VASP gives the energies, forces and stresses, and our own optimiser moves the atoms and the cell, with the stress corrected for the finite cutoff."}, "values": {"volume_Å3_per_atom": 11.1, "density_g_per_cm3": 7.99, "formation_energy_eV_per_atom": -0.986, "band_gap_eV": 0.0, "magnetic_order": "none"}, "structure": {"cell": {"a": 4.462}, "sites": [["Nb", "4a", 0, 0, 0], ["N", "4b", 0.5, 0.5, 0.5]], "relaxed_in": "rVV10", "starting_structure": "a measured one from the Crystallography Open Database", "before_relaxation": {"space_group": "Fm-3m", "cell": {"a": 4.382}, "sites": [["Nb", "4a", 0, 0, 0], ["N", "4b", 0.5, 0.5, 0.5]]}}, "measured": ["Measured at an unlisted temperature: a = 4.382 Å (Yen et al., Journal of Applied Physics 38, 2268, 1967; COD 1539407). The relaxed volume is 5.6% larger."], "notes_on_the_results": {"notes": ["Relaxed NbN: space group Fm-3m, 2 atoms in the primitive cell, 11.10 Å³ per atom, 7.99 g/cm³", "Neighbours: Nb has 6 N at 2.23 Å and 12 Nb at 3.16 Å [NbN₆ octahedron]. N has 6 Nb at 2.23 Å.", "Formation energy: −0.986 eV per atom, from bcc Nb (space group Im-3m) and N₂ molecules.", "Magnetism: no moments. No lower state came from starting with parallel spins.", "Band gap (rVV10): none, so it is a metal. The density of states at the Fermi level, averaged over about 0.1 eV, is 0.48 per eV per atom."]}, "run_times": {"this_calculation": ["VASP, rVV10 single point, 3 runs (2 atoms, light settings): from 12 s (12×12×12 k-mesh) to 19 s (12×12×12 k-mesh, spin-polarised) on 16 vCPUs, summing to 48 s.", "The learned potential PET-OMat, finite-difference Hessian to precondition DFT's relaxation, 2 runs (2 atoms): 10 s each on 4 vCPUs (AMD EPYC).", "VASP, rVV10 relaxation, 2 runs (2 atoms, 3 steps): 35 s (13×13×13 k-mesh) and 41 s (17×17×17 k-mesh) on 16 vCPUs (AMD EPYC).", "VASP, rVV10 single point with band energies (2 atoms, 2,000 k-points, bands at 177 k-points): 21 s on 16 vCPUs (Intel Xeon).", "Together these used 40 vCPU-minutes."]}}